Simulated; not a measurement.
{"formula": "Ce3In", "space_group": "Pm-3m", "property": "electric field gradients and quadrupole couplings", "method": {"name": "r²SCAN", "program": "dft", "known_error": "In our tests on 74 crystals, none a known magnet or with a U, 83 quadrupole couplings lay typically 10% from the measured ones, but small ones can be far off, and in four salts with nearly degenerate d orbitals Fe's Mössbauer splittings were mostly 1.6 to 3 times too large."}, "notes": ["The gradients are for atoms at rest. Vzz is the tensor's principal value of largest size, in 10²¹ V/m², and η its asymmetry.", "Nothing at Ce counts as a value, since the f shell may be partly filled, and this calculation can't be relied on for which of its orbitals are filled.", "Vzz at other sites: In 0 by symmetry.", "Spin–orbit coupling is left out, which can move the gradients at and beside Ce and In. In our tests it moved some heavy elements' by next to nothing, and Bi's in Bi₂Se₃ by over half.", "The gradients are those of the magnetic state, whose order, uneven filling of the orbitals or slight distortion can give a site a gradient or an asymmetry that the structure's symmetry forbids.", "The remaining notes are on the crystal's structure and ground state.", "r²SCAN leaves the 4f electron of trivalent Ce at the Fermi level, which can make an insulator a metal. A partly filled 4f shell has several states in r²SCAN, and a calculation can end in one that is up to 0.1 eV per atom above the lowest.", "r²SCAN can give a metal moments that are too large, or that the real one lacks, and can choose the wrong order."], "caution": "Some of these results are doubtful; see the notes after them.", "values": {"sites": null}, "structure": {"cell": {"a": 4.897}, "sites": [["Ce", "3c", 0, 0.5, 0.5], ["In", "1a", 0, 0, 0]], "relaxed_in": "r²SCAN", "starting_structure": "a calculated one from the Materials Project"}, "ground_state": {"method": "r²SCAN", "program": "dft", "energy_above_hull_meV_per_atom": 0, "magnetic_order": "ferromagnetic"}, "notes_on_the_results": {"notes": ["At Ce, Vzz = +15.2 along ⟨100⟩ and η = 0.", "At another element's site that isn't called unsure, a coarser mesh of k-points may change the gradient by up to a quarter, or by 0.04 × 10²¹ V/m² where it is small."]}, "run_times": {"this_property": ["r²SCAN single point with electric field gradients (4 atoms, 8,788 k-points, spin-polarised): 51 s on 16 vCPUs (AMD EPYC).", "r²SCAN single point with electric field gradients (4 atoms, 3,456 k-points, spin-polarised): 95 s on 4 vCPUs (AMD EPYC).", "Together these used 20 vCPU-minutes."]}}